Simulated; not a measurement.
{"formula": "NbV2In", "space_group": "P4/mmm", "property": "magnetic moments under pressure", "method": {"name": "r²SCAN, from cells of slightly less and more volume with the shape and atoms relaxed, at 0 K", "program": "dft", "known_error": "In our tests of r²SCAN on three strongly magnetic metals, the net moment's fall with pressure was within 12% of the measured one in two of them, but three times too small in YFe₂, and in 29 crystals whose d ln m/d ln V was 1 or more, another meta-GGA found no magnetic order in half, and typically differed by a factor of two in the rest."}, "notes": ["r²SCAN can give V, Cr or Mn moments that are too large, or that the real metal lacks, and may then make it far too soft. In one test, on ten metals in which a third or more of the atoms were of those elements and had at least 1 μB, three bulk moduli were 24 to 43% below the measured ones, and the rest within 18%.", "The remaining notes are on the crystal's structure and ground state.", "r²SCAN can give a metal moments that are too large, or that the real one lacks, and can choose the wrong order.", "r²SCAN's large moments on V made several metals' volumes over 5% too large in our tests."], "caution": "The crystal's structure or ground state is in some doubt; see the notes after the results.", "structure": {"cell": {"a": 3.292, "c": 6.357}, "sites": [["Nb", "1a", 0, 0, 0], ["V", "2h", 0.5, 0.5, 0.2218], ["In", "1b", 0, 0, 0.5]], "relaxed_in": "r²SCAN", "starting_structure": "a calculated one from the Alexandria database"}, "values": {"log_moment_slope_with_log_volume": 1.66, "hydrostatic_bulk_modulus_GPa": 113}, "ground_state": {"method": "r²SCAN", "program": "dft", "energy_above_hull_meV_per_atom": 53, "magnetic_order": "antiferromagnetic"}, "notes_on_the_results": {"notes": ["With 2% less and more volume (steps of 0.02 in ln V), and the shape and atoms relaxed, in the same magnetic order, the pressure changes by +2.36 and −2.15 GPa, which is a bulk modulus of 113 GPa. Each 1% of volume changes a by 0.30% and c by 0.41%.", "The integral of the spin density's size, which is 1.30 μB per atom, changes by −3.40% when squeezed and by +3.24% when stretched, so d ln m/d ln V is 1.66.", "The remaining notes are on the crystal's structure and ground state.", "The crystal lies 53 meV per atom above another structure of this formula, one from our own calculations in space group Fm-3m."]}, "run_times": {"this_property": ["r²SCAN relaxation in a fixed cell, 5 runs (8 atoms, 640 k-points, spin-polarised): from 20 s (1 step) to 31 s (3 steps) on 16 vCPUs (Intel Xeon), summing to 2.2 min."]}}